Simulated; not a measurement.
{"formula": "LaMgPt2Ga2", "space_group": "P-3m1", "property": "relaxed structure and formation energy", "method": {"name": "r²SCAN", "program": "our DFT code", "known_error": "On alloys and other crystals with few anions or none in our tests, it missed measured formation enthalpies by 0.05 eV per atom and volumes by 1.5% on average. Its competing phases and elements may have used one too. Put on one zero, their energies agreed within 0.13 meV per atom in nine of ten, but about one magnetic run in fifty ended in another state."}, "notes": ["A learned potential took the relaxation's first steps, and DFT finished it. No distortion of lower symmetry was looked for, except any that an order of spins or orbitals brings, so the crystal may be unstable against one.", "The values with spin–orbit coupling rest on a further run, with no atom moved. All the others leave it out. In our tests on six compounds, our DFT code and VASP differed by 0.01 eV per atom on average in the coupling's effect on the formation energy.", "The hull is built from a list of measured and predicted phases of these elements, in the same method. Most of those were relaxed by a learned potential and then loosely by DFT, which in a few left the potential's cell as it was.", "In our tests the cohesive energies of 22 transition metals missed by 0.4 eV per atom on average, and a compound carries its elements' errors in proportion.", "The states at the Fermi level are averaged over about 0.1 eV.", "The formation energy is relative to double hcp La, hcp Mg, fcc Pt and α-Ga.", "Our list of phases has no other structure of this formula, so none was compared."], "values": {"formation_energy_eV_per_atom": -0.983, "energy_above_hull_meV_per_atom": 0, "cohesive_energy_eV_per_atom": 4.76, "band_gap_eV": 0.0, "states_at_fermi_level_per_eV_per_atom": 0.58, "unenhanced_sommerfeld_coefficient_mJ_per_K2_per_mol_of_atoms": 1.36, "density_g_per_cm3": 9.77, "volume_Å3_per_atom": 19.63, "magnetic_order": "none", "formation_energy_with_spin_orbit_eV_per_atom": -0.967, "band_gap_with_spin_orbit_eV": 0.0, "states_at_fermi_level_with_spin_orbit_per_eV_per_atom": 0.58, "dimensions_of_bonding": 3, "is_polar": false, "nearest_neighbours_Å": {"Pt–Ga": 2.53, "Mg–Ga": 2.87, "La–Pt": 3.3}, "neighbours": {"La": "6 Pt at 3.30 Å, 6 Ga at 3.35 Å and 2 Mg at 3.53 Å", "Mg": "6 Ga at 2.87 Å, 6 Pt at 2.90 Å and 2 La at 3.53 Å", "Pt": "4 Ga (3 at 2.53 and 1 at 2.76 Å), 3 Mg at 2.90 Å and 3 La at 3.30 Å", "Ga": "4 Pt (3 at 2.53 and 1 at 2.76 Å), 3 Mg at 2.87 Å and 3 La at 3.35 Å"}, "shortest_distances_of_other_pairs_Å": {"Ga–Ga": 3.69, "Pt–Pt": 3.8}, "lowest_mixture_of_other_formulas": [{"formula": "La2Pt3Ga5", "space_group": "Ibam", "share_of_atoms": 0.37, "formation_energy_eV_per_atom": -1.019, "structure_is_from": "Alexandria"}, {"formula": "Mg3Pt2", "space_group": "C2/c", "share_of_atoms": 0.278, "formation_energy_eV_per_atom": -0.82, "structure_is_from": "our own calculations"}, {"formula": "La3Pt4Ga4", "space_group": "Immm", "share_of_atoms": 0.204, "formation_energy_eV_per_atom": -1.119, "structure_is_by_analogy": true}, {"formula": "LaPtGa2", "space_group": "Cmcm", "share_of_atoms": 0.148, "formation_energy_eV_per_atom": -1.013, "structure_is_by_analogy": true}], "energy_above_that_mixture_meV_per_atom": 0}, "structure": {"cell": {"a": 4.388, "c": 7.06}, "sites": [["La", "1a", 0, 0, 0], ["Mg", "1b", 0, 0, 0.5], ["Pt", "2d", "1/3", "2/3", 0.2996], ["Ga", "2d", "1/3", "2/3", 0.6902]], "relaxed_in": "r²SCAN", "before_relaxation": {"source": "a calculated one from the Alexandria database", "space_group": "P-3m1", "cell": {"a": 4.441, "c": 6.976}, "sites": [["La", "1a", 0, 0, 0], ["Mg", "1b", 0, 0, 0.5], ["Pt", "2d", "1/3", "2/3", 0.2978], ["Ga", "2d", "1/3", "2/3", 0.6953]]}}, "notes_on_the_results": {"notes": ["The relaxed crystal is itself among the listed phases, one from Alexandria.", "No lower state came from starting with parallel spins."]}, "run_times": {"relaxation_and_ground_state": ["The learned potential PET-MAD, first guess at the structure, which DFT may not use (6 atoms): 18 s on 4 vCPUs (AMD EPYC).", "Our DFT code, r²SCAN single point, 5 runs (6 atoms): from 8 s (100 k-points, spin-polarised) to 13 s (847 k-points) on 4 vCPUs (AMD EPYC), summing to 50 s.", "Our DFT code, r²SCAN relaxation (6 atoms, 450 k-points, 6 steps): 23 s on 4 vCPUs (AMD EPYC).", "Our DFT code, r²SCAN single point with band energies (6 atoms, 450 k-points, bands at 254 k-points): 25 s on 4 vCPUs (AMD EPYC).", "Our DFT code, r²SCAN single point with density of states (6 atoms, 196 k-points, 1,568-point k-mesh for the density of states): 11 s on 4 vCPUs (AMD EPYC).", "Our DFT code, r²SCAN+SOC single point with density of states (6 atoms, 196 k-points, 1,568-point k-mesh for the density of states): 15 s on 16 vCPUs (AMD EPYC).", "Together these used 12 vCPU-minutes."]}}